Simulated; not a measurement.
{"step": "CH3CH(CH3)OH* → CH3CH(CH2)OH* + H*", "covered_by": "PhEt*, 2 in the cell, or 1.3 a nm²", "abbreviations": {"PhEt": "ethylbenzene, C8H10"}, "face": "Ru(0001)", "about": "Part of a network of reactions for the thermal atomic layer deposition of Ru on itself. The slab was cut from the crystal at rev-vdW-DF2's lattice (a = 2.711, c = 4.276 Å), and is 6.4 Å thick, with its lowest 50% of atoms held. In rev-vdW-DF2's tests of this slab with Cl, CO and an adatom, a finer k-mesh than the energies' moved an energy of adsorption by up to 0.01 eV (0.5%), a wider cell (where the site was the same) by 0.01 eV (0.6%), and more held layers by 0.07 eV (3.3%), where the percentages are of those energies' mean size.", "method": "Plane-wave PAW DFT in our DFT code. rev-vdW-DF2 made the structures and vibrations, from starts that learned potentials proposed, and r²SCAN+rVV10, optB88-vdW and RPBE are single points on those structures. optB88-vdW is close kin to rev-vdW-DF2, so their agreement shows little. RPBE has no dispersion, so it binds large fragments too weakly, to the slab and to each other. A star marks what is adsorbed. Energies are electronic, with no zero-point energy unless they say so. PET-MAD ran with D3 dispersion. The slab is Ru100, with its lowest 50 atoms held, in a cell of 1.59 nm² by 25 Å, with a dipole correction. Its k-mesh is 2×2 shifted for structures and 3×3 shifted for energies, which are extrapolated from a Gaussian smearing of 0.2 eV. Each energy had a search for lower electronic states. rev-vdW-DF2's also tested for a magnet, and the other methods have spin only where it found one. In a bond or a structure the slab's atoms are marked (s) and the layer's (l), and z is from the slab's highest atom under the layer alone. Atoms count as bonded within 1.22 times the sum of their covalent radii plus 0.1 Å, and hollows of different stacking aren't told apart. Wavenumbers are with the slab held still, so by the reduced mass the stretch of a bond to one of its atoms is too low, by up to about half where that atom is much the lighter. The layer is held still too, so the stretch of a heavy atom's bond to one of its light atoms can be several times too low. The layer's copies are spectators, and whatever the equation names is added to them. Every structure has that same count, which stay whole on the slab but are arranged anew, and its energy is taken against the layer alone, as its own search arranged it, which needn't be the lowest way. What is added can squeeze the spectators into the rest of a small cell, which can cost more than on a wide face at this coverage. Only a metal atom that is added, bare or in a complex, may bond to spectators, and not if one of its ligands is their like. Any other bond to one counts as another species, and so as another step. Whether such a layer would form, or last at a process's temperature, isn't tested here. Each reactant and product is at its lowest found, in a cell of its own with the whole layer.", "the_layer_alone_in_rev-vdW-DF2": {"copies_by_their_bonds": {"C to 1 Ru (×5)": 2}}, "search": "The learned potential PET-MAD began 18 scans and 40 guesses with the bonds half made, tried tops in 64 further arrangements of the spectators, and refined the lowest. DFT tried 3 of its lowest paths, and a lower one may exist. Moves between sites, of the spectators too, are taken to be faster than the step.", "known_errors": ["Against 15 barriers of small molecules on Ru, Rh, Ir and NiAl, derived from measurements (three are those of functionals that match molecular beams, one of them RPBE), the mean absolute error was 0.41 eV (46% of the mean size) in rev-vdW-DF2, 0.50 (55%) in r²SCAN+rVV10, 0.35 (39%) in optB88-vdW and 0.16 (18%) in RPBE. On average rev-vdW-DF2 put the 7 from the gas 0.56 eV (77%) too low, the 5 splittings on the surface 0.29 eV (31%) too low and the 3 recombinations 0.28 eV (22%) too high. In rev-vdW-DF2, 29 differences between them of over 0.2 eV (0.87 on average) were 58% off, and 86% had the right sign. So rev-vdW-DF2 missed our pass mark (0.2 eV and 25%, with differences under 50% off and 85% right in sign). RPBE met it. Trends between faces are barely tested. No measured case had a halogen, a precursor or a large ligand, or was on Mo or a silicide.", "That check is of clean faces. Among spectators only two values were checked, water's binding among O on Ru and CO's barrier to burning among O on Rh (with 0.44 of a layer, against the measured 0.5), and the mean absolute error was 0.18 eV (20% of the mean size) in rev-vdW-DF2, 0.33 (37%) in r²SCAN+rVV10, 0.18 (21%) in optB88-vdW and 0.27 (30%) in RPBE. These are too few for a pass.", "A lower arrangement may exist. A fragment that is no step's reactant has seldom had such a start.", "Of 161 random states and tops on covered faces, a search twice as long from another seed found one lower by over 0.1 eV for 29 (18%), by 1.12 eV at most, and only a higher one for 25. It found one for 1 of the 2 that had none.", "In 14 random cases with no spin in the narrower cells, VASP's r²SCAN+rVV10 gave the saddles' heights over their two ends within 0.008 eV of this program's on average (1.0% of their mean size), and 0.04 eV at worst."], "outcome": "The top is a saddle that was converged on DFT's forces, with a negative curvature along its mode. DFT relaxations from its two sides gave the structures before and after it. Those could stop at 0.05 eV/Å, so either may be a shelf and no true minimum.", "top_above_the_reactants_eV": {"covered": {"rev-vdW-DF2": 0.72, "r²SCAN+rVV10": 0.69, "optB88-vdW": 0.85, "RPBE": 0.96, "range": "0.27 eV, 34% of their mean size (0.16 eV without RPBE)"}, "clean": {"rev-vdW-DF2": 0.6, "r²SCAN+rVV10": 0.57, "optB88-vdW": 0.71, "RPBE": 0.86}}, "top_above_the_free_molecule_eV": {"covered": {"rev-vdW-DF2": -0.06, "r²SCAN+rVV10": -0.24, "optB88-vdW": -0.04, "RPBE": 1.14, "range": "1.38 eV, 373% of their mean size (0.20 eV without RPBE)", "signs": "differ, but only by RPBE's"}, "clean": {"rev-vdW-DF2": -0.31, "r²SCAN+rVV10": -0.54, "optB88-vdW": -0.25, "RPBE": 0.84}}, "rise_of_the_top_from_the_clean_face_eV": {"rev-vdW-DF2": 0.25, "r²SCAN+rVV10": 0.29, "optB88-vdW": 0.22, "RPBE": 0.3, "range": "0.08 eV, 30% of their mean size (0.07 eV without RPBE)", "signs": "agree"}, "rates": {"about": "By transition-state theory, at kT/h over the highest in free energy of the top and the two sides, with no tunnelling, diffusion or count of equivalent paths. Where two fragments meet, a constant is per site, and is to be multiplied by both coverages. The adsorbate's atoms vibrate harmonically on a rigid slab, with imaginary modes and those under 50 cm⁻¹ raised to that, which understates the entropy of what is loosely bound. They leave out the layer's own vibrations and the entropy of its arrangements. The products apart have no energy here, so no rise to them is counted.", "°C": [200, 300, 400], "forward": {"rev-vdW-DF2_zero_point_change_to_the_top_eV": -0.16, "rev-vdW-DF2_prefactor_over_the_top_at_300_°C_per_s": "1.3e+12", "log10_rate_constant_per_s": {"rev-vdW-DF2": [6.1, 7.2, 8.0], "r²SCAN+rVV10": [6.5, 7.5, 8.2], "optB88-vdW": [4.7, 6.1, 7.0], "RPBE": [3.5, 5.1, 6.2], "range": [3.0, 2.4, 2.0], "range_without_RPBE": [1.8, 1.4, 1.2]}}, "from_the_gas": {"about": "Of an ideal gas that is trapped at every collision, and then either leaves or takes this step, on 15 sites a nm². It assumes a free way to where the path begins, which may be a ready hole in the layer, so the real chance may be orders of magnitude lower.", "collisions_per_site_and_s_at_10_Pa": [10000.0, 9500.0, 8700.0], "log10_chance_per_collision_if_the_way_in_is_free": {"rev-vdW-DF2": [-2.6, -2.8, -2.9], "r²SCAN+rVV10": [-0.7, -1.2, -1.5], "optB88-vdW": [-2.8, -3.0, -3.1], "RPBE": [-15.4, -13.4, -11.9], "range": [14.7, 12.2, 10.4], "range_without_RPBE": [2.1, 1.8, 1.6]}}}, "in_rev-vdW-DF2": {"apart": {"CH3CH(CH3)OH*": "O to 1 Ru", "H*": "H to 3 Ru"}, "along_the_path": {"before": {"eV_against_the_top_on_the_structures_mesh": -0.65, "parting_C1–H4_Å": 1.1, "bonded": "O to 1 Ru"}, "top": {"eV_against_the_top_on_the_structures_mesh": 0.0, "parting_C1–H4_Å": 1.5, "bonded": "C to 1 Ru; H to 1 Ru; O to 1 Ru"}, "after": {"eV_against_the_top_on_the_structures_mesh": -0.81, "parting_C1–H4_Å": 2.86, "bonded": "C to 2 Ru; H to 1 Ru; H to 3 Ru; O to 1 Ru"}}, "at_the_top": {"bonds_to_the_slab_Å": {"C1–Ru(s)": [2.33], "H4–Ru(s)": [1.71], "O11–Ru(s)": [2.27]}, "own_bonds_Å": {"C1–C5": 1.52, "C5–C7": 1.52, "C5–O11": 1.46}, "bader_charge_e": -0.19, "bader_charges_e": {"C1": -0.17, "C5": 0.44, "C7": 0.02, "O11": -1.05}, "work_function_eV": {"the_layer_alone": 3.92, "with_it": 3.58}, "wavenumbers_cm-1": "966i 48 83 102 127 181 232 253 351 423 455 519 551 711 805 902 945 1011 1048 1104 1134 1232 1295 1328 1351 1381 1436 1437 1684 2863 2929 2934 2970 3003 3015 3393", "to_the_nearest_spectators_Å": ["H12–H(l) 2.70", "H6–H(l) 2.88"], "structure_Å": "C1 0.00 0.00 2.32; H2 1.01 0.43 2.43; H3 0.00 -0.93 2.91; H4 -0.66 -0.82 1.26; C5 -1.06 0.94 2.86; H6 -2.07 0.56 2.58; C7 -0.99 1.13 4.37; H8 -1.76 1.84 4.70; H9 -1.15 0.17 4.88; H10 -0.01 1.52 4.67; O11 -1.00 2.25 2.22; H12 -0.07 2.56 2.23; Ru(s) 0.20 -0.03 0.01; Ru(s) -1.18 2.33 -0.04; H(l) 0.14 5.25 2.30; H(l) -4.44 2.20 2.56"}}, "notes": ["Some of the clean face's values are from a cell of another width.", "In RPBE the reactant lies above the free molecule at this structure, so barriers and rates from that state mean little there."], "doubts": ["The barrier to getting through the layer from the gas has no estimate here, and may be what limits this step."], "run_times": ["a search for a fragment's layers with the learned potential PET-MAD (208 atoms): 3,954 s on 16 vCPUs (AMD EPYC).", "anneals by molecular dynamics, and relaxations with a learned potential, and not DFT (136 atoms): 114 s on one shared H100.", "relaxations with a learned potential, and not DFT (136 atoms): 2 s on one shared H100.", "rev-vdW-DF2 relaxation of a slab in our DFT code, 4 runs (136 atoms): 252 to 344 s each on 16 vCPUs (AMD EPYC).", "rev-vdW-DF2 single point on a slab in our DFT code, with a search for lower electronic states, 3 runs (136 to 148 atoms): 80 to 1,258 s each on 16 vCPUs (AMD EPYC, Intel Xeon).", "a search for a fragment's poses with the learned potential PET-MAD (112 atoms): 652 s on 16 vCPUs (Intel Xeon).", "a search for a step's saddles with the learned potential PET-MAD, 2 runs (112 to 148 atoms): 778 to 2,019 s each on 16 vCPUs (AMD EPYC).", "a search for a fragment's poses among spectators with the learned potential PET-MAD (148 atoms): 845 s on 16 vCPUs (AMD EPYC).", "rev-vdW-DF2 search for a saddle and its ends in our DFT code, with the learned potential PET-MAD choosing the steps (148 atoms): 2,919 s on 16 vCPUs (Intel Xeon).", "r²SCAN+rVV10 single point on a slab in our DFT code, with a search for lower electronic states, 2 runs (136 to 148 atoms): 437 to 513 s each on 16 vCPUs (AMD EPYC).", "optB88-vdW single point on a slab in our DFT code, with a search for lower electronic states, 2 runs (136 to 148 atoms): 120 to 337 s each on 16 vCPUs (AMD EPYC, Intel Xeon).", "RPBE single point on a slab in our DFT code, with a search for lower electronic states, 2 runs (136 to 148 atoms): 109 to 134 s each on 16 vCPUs (AMD EPYC).", "rev-vdW-DF2 force constants of an adsorbate by finite differences in our DFT code, 2 runs (148 atoms): 1,259 to 2,103 s each on 16 vCPUs (AMD EPYC, Intel Xeon)."]}